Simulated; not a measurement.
{"formula": "CaIrO3", "space_group": "Cmcm", "property": "relaxed structure and ground state", "method": {"name": "revPBE", "program": "dft", "in_general": "The crystal is relaxed with density functional theory in a plane-wave PAW code, using revPBE, a GGA functional, with spin. DFT starts from a learned potential's guess (PET-MAD or PET-OMat) where that lies near the starting structure, and from the starting structure too where the guess goes far. A few collinear magnetic orders are tried wherever a moment survives, and the relaxation keeps the starting symmetry unless such an order lowers it. All this is at 0 K, for perfectly ordered crystals, without zero-point energy, spin–orbit coupling, a Hubbard U or long-range dispersion forces.", "caveats": ["The ground state's runs didn't search the filling of the open d or f shell, so a state of lower energy, perhaps with a gap, may have been missed."]}, "values": {"volume_Å3_per_atom": 11.86, "density_g_per_cm3": 7.85, "formation_energy_eV_per_atom": -1.513, "band_gap_eV": 0.0, "magnetic_order": "antiferromagnetic", "net_spin_moment_μB_per_formula_unit": 0.0, "largest_atomic_spin_moment_μB": 0.37}, "structure": {"cell": {"a": 3.222, "b": 9.961, "c": 7.389}, "sites": [["Ca", "4c", 0, 0.25, 0.25], ["Ir", "4a", 0, 0, 0], ["O", "4c", 0, 0.9224, 0.25], ["O", "8f", 0, 0.3757, 0.5495]], "relaxed_in": "revPBE", "starting_structure": "a measured one from the Crystallography Open Database", "before_relaxation": {"space_group": "Cmcm", "cell": {"a": 3.136, "b": 9.884, "c": 7.299}, "sites": [["Ca", "4c", 0, 0.2504, 0.25], ["Ir", "4a", 0, 0, 0], ["O", "4c", 0, 0.925, 0.25], ["O", "8f", 0, 0.3728, 0.5504]]}}, "measured": ["Measured at 293 K: a = 3.136 Å, b = 9.884 Å and c = 7.299 Å (Martin et al., American Mineralogist, 2007; COD 9010357). The relaxed volume is 4.8% larger. In the measured cell, the relaxed fractional coordinates put every atom within 0.03 Å of its measured place."], "notes_on_the_results": {"notes": ["Relaxed CaIrO₃: space group Cmcm, 10 atoms in the primitive cell, 11.86 Å³ per atom, 7.85 g/cm³", "Neighbours: Ca has 8 O (2 at 2.36, 4 at 2.52 and 2 at 2.54 Å) [1 more O at 3.26 Å]. Ir has 6 O (2 at 2.00 and 4 at 2.06 Å) [IrO₆ octahedron, angles 77 to 103°]. O1 has 2 Ir at 2.00 Å (135° apart) and 2 Ca at 2.36 Å. O2 has 2 Ir at 2.06 Å (103° apart) and 3 Ca (2 at 2.52 and 1 at 2.54 Å). The shortest Ca–Ir distance is 3.10 Å, Ca–Ca 3.22 Å and Ir–Ir 3.22 Å.", "Formation energy: −1.513 eV per atom, from fcc Ca (space group Fm-3m), fcc Ir (space group Fm-3m) and O₂ molecules.", "Magnetism: antiferromagnetic, with no net moment. Spins are parallel out to 3.22 Å, and opposed in half of the Ir–Ir pairs at 3.69 Å and in half at 4.90 Å. The spins form (001) layers 3.7 Å apart, two up and two down. The moments within atomic spheres, whose radii are about 0.4 of each atom's shortest bond and so grow with it, are Ir ±0.37; O1 ±0.12 and 0.00; O2 ±0.08 μB.", "This is the lowest state found from 11 collinear starts. On the structure relaxed from parallel spins, rougher runs with fewer k-points give the states these energies in meV per Ir, by the share of Ir–Ir pairs that are opposed: none at 3.23 Å, half at 3.70 Å and all at 5.22 Å, −5.8; this order (none at 3.23 Å, half at 3.70 Å and none at 5.22 Å), −3.5; parallel, 0; none at 3.23 Å, none at 3.70 Å and all at 5.22 Å, +0.4; all at 3.23 Å, half at 3.70 Å and half at 5.22 Å (0.2 μB on Ir), +15.0. With each relaxed and with the full k-points, this state lies 7.4 meV per Ir below parallel spins. The order that is lowest in the list ends 0.2 meV per Ir above this one. The list leaves out further states, from +4.3 up.", "Band gap (revPBE): none, so it is a metal. The density of states at the Fermi level, averaged over about 0.1 eV, is 0.35 per eV per atom."]}, "run_times": {"this_calculation": ["revPBE single point, 17 runs: from 5 s (10 atoms, 162 k-points, light settings) to 24 s (10 atoms, 768 k-points, spin-polarised) on 4 vCPUs (AMD EPYC), summing to 3.4 min.", "revPBE single point, 4 runs (spin-polarised): from 9 s (10 atoms, 768 k-points) to 35 s (20 atoms, 384 k-points) on 16 vCPUs (AMD EPYC), summing to 75 s.", "revPBE relaxation, 4 runs (spin-polarised): from 10 s (10 atoms, 400 k-points, 8 steps) to 46 s (20 atoms, 192 k-points, 5 steps) on 16 vCPUs (AMD EPYC), summing to 1.9 min.", "revPBE relaxation (10 atoms, 324 k-points, 8 steps): 11 s on 4 vCPUs (AMD EPYC).", "revPBE single point with band energies (20 atoms, 384 k-points, bands at 188 k-points, spin-polarised): 64 s on 16 vCPUs (AMD EPYC).", "Together these used 82 vCPU-minutes."]}}